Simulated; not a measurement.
{"formula": "KSrMoF6", "space_group": "P-31c", "property": "refractive index and optical absorption", "method": {"name": "r²SCAN+U by independent particles, moved to HSE06's gap, without excitons, local fields, phonons or spin–orbit coupling", "program": "dft", "known_error": "We have no test on magnets, and in our tests on 54 other crystals with direct gaps over 1.2 eV, it missed the refractive index measured below the gap by 3% on average."}, "notes": ["In a magnet one shift for all transitions is crude, and those within an ion's own shell, which colour many such crystals, are missing.", "The onsets share the error of HSE06's gap. In our one test on a magnet of a 4d or 5d metal HSE06's gap was about 2 eV wider than the measured one, and in 44 magnetic insulators of 3d metals it missed by 0.7 eV on average.", "The remaining notes are on the crystal's structure and ground state.", "The gap in r²SCAN+U may be too narrow, but a U on Mo or W can also open a gap in a crystal that is really a metal.", "r²SCAN+U can choose the wrong magnetic order, or give one to a crystal that really has none."], "caution": "The crystal's structure or ground state is in some doubt; see the notes after the results.", "values": {"refractive_index_at_long_wavelengths": 1.47, "electronic_permittivity": 2.16, "refractive_index_at_589_nm": 1.48, "refractive_index_at_589_nm_by_polarisation": {"across c": 1.49, "along c": 1.46}, "birefringence_at_long_wavelengths": 0.031, "birefringence_at_589_nm": 0.033, "abbe_number": 67, "onset_of_direct_absorption_at_1_per_μm_eV": 6.98, "onset_above_band_gap_eV": 2.64, "onset_of_direct_absorption_at_10_per_μm_eV": 8.33, "direct_absorption_at_589_nm_per_μm": 0, "efficiency_of_an_ideal_solar_cell_0.5_μm_thick_by_direct_absorption_percent": 0.0}, "structure": {"cell": {"a": 6.181, "c": 9.786}, "sites": [["K", "2b", 0, 0, 0], ["Sr", "2c", "1/3", "2/3", 0.25], ["Mo", "2d", "2/3", "1/3", 0.25], ["F", "12i", 0.0425, 0.3854, 0.6396]], "relaxed_in": "r²SCAN+U (U = 2.7 eV on Mo)", "starting_structure": "a calculated one from the Alexandria database"}, "ground_state": {"method": "r²SCAN+U", "program": "dft", "energy_above_hull_meV_per_atom": 54, "magnetic_order": "ferromagnetic", "kind_of_order_is_decided_in_this_method": false}, "notes_on_the_results": {"notes": ["Every transition is moved up by 0.08 eV, which makes the least direct gap 4.33 eV, as in HSE06. That is also its band gap.", "The transition across r²SCAN+U's least direct gap, at Γ, is forbidden or nearly so: its Kane energy 2|p|²/m is under 0.01 eV. No transition at that point up to 3.0 eV higher has a mean Kane energy of 1 eV.", "Direct absorption that is under 1 per μm, but can still matter in a thick piece, begins at the least direct gap of 4.33 eV.", "The polarisations' onsets lie close together: their spread, from where one reaches 1 per μm to where all do, is 0.03 eV.", "Up to 11 eV, the mean ε₂, smoothed by 0.1 eV, has peaks of 2.9 at 9.0 eV, 3.1 at 9.8 eV and 2.4 at 10.7 eV.", "The remaining notes are on the crystal's structure and ground state.", "The magnetic order is undecided, since the lowest states are too close to rank with confidence.", "The gap depends on the order: in r²SCAN+U and on the same k-points, another state, with opposed spins and no net moment, has a gap that is 0.11 eV wider."]}, "run_times": {"this_property": ["HSE06 single point with band energies (18 atoms, 18 k-points, bands at 2 k-points, spin-polarised): 69 s on 16 vCPUs (Intel Xeon).", "PBEsol+U single point (18 atoms, 12 k-points, spin-polarised): 10 s on 4 vCPUs (Intel Xeon).", "HSE06 single point (18 atoms, 18 k-points, spin-polarised): 27 s on 16 vCPUs (Intel Xeon).", "r²SCAN+U single point with independent-particle optics (18 atoms, 144 k-points, 163 bands, k·p interpolation between the k-points, spin-polarised): 23 s on 16 vCPUs (AMD EPYC).", "r²SCAN+U single point with independent-particle optics (18 atoms, 144 k-points, 1 k-point for the optics, 55 empty bands, spin-polarised): 15 s on 16 vCPUs (AMD EPYC).", "Together these used 36 vCPU-minutes."]}}